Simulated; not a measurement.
{"formula": "NiS2", "space_group": "Pnnm", "property": "band gap", "method": {"name": "HSE06, without phonons or spin–orbit coupling", "program": "dft", "known_error": "In our tests on 44 magnetic insulators of 3d metals, HSE06 missed the measured gap, mostly an edge of absorption, by 0.7 eV on average, and was usually too wide."}, "notes": ["Whether the gap is direct is judged in the zone of the magnetic cell, which is twice as large as the crystal's primitive cell and folds its bands.", "HSE06 can open a false gap in a magnetic chalcogenide, pnictide or intermetallic compound of V, Cr, Fe, Co or Ni that is really a metal, or make a real gap far too wide: in one of our tests three times the measured one.", "The remaining notes are on the crystal's structure and ground state.", "r²SCAN's large moments can open a gap in a chalcogenide or pnictide of Fe, Co or Ni that is really a metal, as FeSe is, though a real gap may also be over twice as wide.", "r²SCAN can choose the wrong magnetic order, or give one to a crystal that really has none."], "caution": "The crystal's structure or ground state is in some doubt; see the notes after the results.", "values": {"band_gap_eV": 1.83, "gap_type": "indirect", "least_direct_gap_eV": 2.06}, "measured": ["Measured on NiS2 (vaesite, Pa-3): band gap 0.27 eV (300 K, approximate value).", "Measured on NiS2 (vaesite, Pa-3): band gap 0.3 eV (300 K, approximate value)."], "structure": {"cell": {"a": 4.63, "b": 5.686, "c": 3.561}, "sites": [["Ni", "2a", 0, 0, 0], ["S", "4g", 0.1794, 0.3915, 0]], "relaxed_in": "r²SCAN", "starting_structure": "a calculated one from the Alexandria database"}, "ground_state": {"method": "r²SCAN", "program": "dft", "energy_above_hull_meV_per_atom": 8, "band_gap_eV": 0.31, "magnetic_order": "antiferromagnetic"}, "notes_on_the_results": {"notes": ["The remaining notes are on the crystal's structure and ground state.", "The crystal lies 8 meV per atom above another structure of this formula, a measured one (COD 9008392) in space group Pa-3."]}, "run_times": {"this_property": ["HSE06 single point with band energies (12 atoms, 48 k-points, bands at 3 k-points, spin-polarised): 23 s on 16 vCPUs (AMD EPYC)."]}}